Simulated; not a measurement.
{"subject": "Segregation of P to the coincidence interface of Mo(110) with bcc Ta(110)", "series": ["Guests at the coincidence interface of Mo(110) with bcc Ta(110), in which the guest changes", "P at the interfaces of Mo (bcc), in which the other material or the faces that meet changes"], "method": "Plane-wave PAW r²SCAN, at a cutoff of 450 eV, with no spin–orbit coupling, zero-point energy or entropy. The periodic cell has 87 sites and one guest for every 0.63 nm² of the interface, 8.2 Å from its images. Its size is fixed, and its second interface, whose atoms are held, is 13.6 Å away across the Mo. The learned potential PET-MAD proposed forms at the interface from 86 starts. r²SCAN relaxed 2 of those forms, mostly the likeliest to be lowest. The perfect crystal, in a cell of 128 sites, was searched likewise. The starts had the guest both on sites and in holes, and an atom that it replaces goes to the perfect crystal. The interface has more symmetry than the whole cell, so some of the forms that were relaxed may be near copies. Only the lowest of any that match is listed. A guest beside a vacancy wasn't tried, and a large one may lie lower there. Nor was it tried on the sites of the Ta or inside that, where it may lie lower. Relaxations ran to 0.015 eV/Å, looser than the program's default, on 6 k-points with a Gaussian smearing of 0.25 eV. Each energy is a single point on 38 k-points, at a smearing of 0.15 eV, with a search for lower electronic states, extrapolated to no smearing. In those the program solves a few k-points and interpolates to the rest, which isn't its default, and the search's trials take a coarser mesh. The other cells' meshes are about as dense. The other methods are such single points on r²SCAN's lowest structures, scaled to their own volume of Mo: PBEsol (300 eV, lengths × 0.9932) and RPBE (300 eV, lengths × 1.008). Neighbours are an element's atoms up to 1.25 times as far as its nearest. A segregation energy is a form's energy less that of the guest's lowest form in the perfect crystal, so a negative one means that the interface binds it. Whether the guest would dissolve or precipitate isn't tested.", "known_errors": "In our tests on 6 cases at interfaces, twice the area moved the lowest segregation energy by 0.04 eV on average (8% of the mean size, and at most 0.11 eV), and the change in the work of separation by 0.07 eV on average (8% of the mean size, and at most 0.18 eV). Harder searches on other potentials found a form over 0.05 eV lower, in the bulk or at the interface, in none of 20 random cases, and on the faces in 4 of 20. None of those tests had a compound wire or SiO2. ", "lab_check": "Too few measurements could be compared to pass or fail our segregation energies at interfaces. Against the only one, a loosely measured enthalpy at Al's interface with Al₂O₃, r²SCAN bound the guest too weakly, by 57% of the measured size.", "clean_interface": {"method": "r²SCAN", "surface_cells_of_wire_and_partner": [9, 8], "angle_between_their_shortest_lattice_vectors_deg": 19.5, "wire_strain_percent": 0, "partner_principal_strains_percent": [1.1, 1.1], "wire_thickness_A": 13.6, "partner_thickness_A": 9.3, "wire_atoms_in_a_full_layer": 9, "wire_atoms_added_at_the_interface": 1, "wires_outer_layers": [{"atoms": 1, "spacing_from_the_partners_first_layer_A": 0.08}, {"atoms": 9, "spacing_from_the_partners_first_layer_A": 2.32}], "pairs_across_the_interface": {"Mo-Ta": {"shortest_A": 2.66, "within_3.89_A": {"pairs_per_nm2": 64.9, "mean_A": 3.0}}}, "work_of_separation_J_m2": 5.29, "parted_face": "The faces keep the interface's own arrangement or number of atoms, so they aren't both perfect.", "work_of_adhesion_against_a_perfect_face_J_m2": 5.01, "work_of_parting_one_layer_within_the_wire_J_m2": 6.02, "found_by": "learned potentials' searches over translations and the number of the wire's atoms, with the lowest forms relaxed in r²SCAN. The orientation and termination were chosen, and the interface was kept sharp."}, "doubts": ["Some of these results are doubtful; see the notes after them."], "in_the_perfect_crystal": [{"form": "in place of Mo", "r²SCAN": {"site_without_the_guest": {"neighbours": "14 Mo at a mean 2.91 Å", "Voronoi_volume_A3": 15.6}, "guest_to_neighbours_A": {"Mo": [2.72, 2.72, 2.72, 2.72, 2.72, 2.72, 2.72, 2.72, 3.14, 3.14, 3.14, 3.14, 3.14, 3.14]}, "guest_Voronoi_volume_A3": 15.5, "largest_move_of_the_host_A": 0.01, "guest_Bader_charge_e": -1.04}}], "at_the_interface": [{"form": "in place of Mo, 1.0 Å from the plane, towards the Ta (the roomiest site)", "r²SCAN": {"site_without_the_guest": {"neighbours": "4 Mo at a mean 2.96 Å and 7 Ta at a mean 2.81 Å", "Voronoi_volume_A3": 16.6}, "guest_off_that_site_A": 0.49, "guest_to_neighbours_A": {"Mo": [2.49, 2.5, 2.95, 2.95], "Ta": [2.53, 2.69, 2.69, 2.69, 2.7, 2.97, 3.08]}, "guest_Voronoi_volume_A3": 14.6, "largest_move_of_the_host_A": 0.46, "guest_Bader_charge_e": -1.42, "segregation_energy_eV": -1.98}}, {"form": "in place of Mo, 3.5 Å from the plane (the tightest site)", "r²SCAN": {"site_without_the_guest": {"neighbours": "14 Mo at a mean 2.90 Å", "Voronoi_volume_A3": 15.5}, "guest_to_neighbours_A": {"Mo": [2.68, 2.68, 2.72, 2.73, 2.73, 2.73, 2.73, 2.73, 3.08, 3.1, 3.14, 3.14, 3.15, 3.16]}, "guest_Voronoi_volume_A3": 15.4, "largest_move_of_the_host_A": 0.04, "guest_Bader_charge_e": -1.04, "segregation_energy_eV": -0.04}}], "lowest_form": {"segregation_energy_eV": {"r²SCAN": -1.98, "PBEsol": -1.71, "RPBE": -1.82}, "agreement": "The methods agree on the sign. In r²SCAN, PBEsol and RPBE the interface binds the guest. They span 0.27 eV, or 14% of the largest."}, "structure": {"about": "The lowest form at the interface, relaxed in r²SCAN, in Å, from the guest outwards. The interface is normal to z.", "cell": [[8.186, 0.0, 0.0], [-2.729, 7.718, 0.0], [-0.627, 1.257, 22.919]], "atoms": "P 0.00 0.00 0.00; Mo 0.90 1.27 -1.94; Mo -0.92 -1.30 -1.92; Ta 0.11 0.14 2.52; Ta -0.94 2.49 0.36; Ta 2.66 -0.06 0.37; Ta 1.02 -2.46 0.41; Ta -2.66 0.14 0.41; Mo 1.83 -1.32 -1.90; Mo -1.85 1.29 -1.90; Ta -1.69 -2.39 0.48; Ta 1.76 2.49 0.47; Ta -2.69 -0.90 2.94; Ta 0.03 -2.86 2.93; Mo -0.04 -0.05 -4.13; Mo 3.61 1.28 -1.90; Ta 0.13 3.17 2.87; Ta -2.45 1.97 2.91; Ta 2.96 1.19 2.87; Mo -0.03 -3.86 -1.89; Ta 2.69 -1.66 2.92; Ta 3.76 -2.61 0.47; Ta -3.72 2.68 0.46; Mo 2.70 -0.04 -4.13; Mo -0.94 2.53 -4.12; Mo 0.86 -2.63 -4.12; Mo -2.77 -0.06 -4.12; Mo 4.56 -1.31 -1.89; Mo 2.72 -3.88 -1.90; Mo 1.79 2.53 -4.14; Mo -1.86 -2.63 -4.13; Ta -1.13 1.15 5.12; Ta 1.49 -0.72 5.13; Ta -1.20 -1.72 5.19; Ta 1.54 2.17 5.17; Mo 3.59 -2.62 -4.10; Mo -3.67 2.52 -4.10; Ta -3.92 0.25 5.18; Mo 0.85 1.21 -6.35; Mo -0.97 -1.37 -6.35; Ta -1.21 4.07 5.17; Mo 1.76 -1.36 -6.35; Mo -1.88 1.21 -6.35; Mo 5.45 -3.87 -1.90; Ta 4.22 -2.65 5.19; Ta -3.93 3.12 5.17; Ta -5.38 4.00 2.85; Mo 3.58 1.21 -6.35; Ta 0.34 0.20 7.44; Mo -0.06 -3.94 -6.35; Ta -2.44 -0.58 7.46; Mo 4.49 -1.36 -6.35; Mo 2.67 -3.94 -6.35; Ta 0.12 -2.69 7.46; Ta 0.15 3.08 7.46; Ta 2.99 1.36 7.46; Ta 2.94 -1.64 7.45; Ta -2.52 2.22 7.49; Mo -0.09 -0.11 -8.58; Mo -1.00 2.46 -8.58; Mo 2.65 -0.11 -8.59; Mo -2.81 -0.11 -8.58; Mo 0.82 -2.69 -8.58; Mo 1.73 2.46 -8.59; Mo -1.90 -2.68 -8.59; Mo 5.40 -3.94 -6.35; Mo -3.72 2.46 -8.59; Mo 3.55 -2.69 -8.59; Mo -0.84 1.12 9.81; Mo 0.13 -1.44 9.89; Ta -5.38 4.24 7.44; Mo 1.89 1.06 9.89; Mo -2.57 -1.57 9.89; Mo -3.52 1.03 9.86; Mo 2.87 -1.50 10.04; Mo 1.12 3.65 9.89; Mo -1.65 3.67 9.86; Mo 0.80 1.15 -10.80; Mo -1.03 -1.42 -10.80; Mo 1.67 -1.40 -10.81; Mo -1.92 1.14 -10.83; Mo -4.33 3.58 9.81; Mo 3.54 1.13 -10.80; Mo -0.09 -4.00 -10.80; Mo 4.44 -1.43 -10.80; Mo 2.62 -4.00 -10.80; Mo 5.39 -4.03 -10.82"}, "notes_on_the_results": {"doubts": ["One added Mo atom has entered the first layer of Ta, so this interface isn't quite sharp, and further mixing wasn't tried."]}, "run_times": ["relaxations with the learned potential PET-MAD, which propose the guest's sites, 2 runs (87 to 128 atoms): 111 to 118 s each on 16 vCPUs (AMD EPYC).", "r²SCAN relaxation, 8 runs (87 to 129 atoms): 177 to 829 s each on 8 vCPUs (AMD EPYC, Intel Xeon).", "r²SCAN single point, with a search for lower electronic states, in the DFT code (128 atoms): 340 s on 16 vCPUs (AMD EPYC).", "r²SCAN single point, with a search for lower electronic states, in the DFT code (128 atoms): 34 s on one H200.", "PBEsol stresses of the perfect crystal, for its lattice, in the DFT code (1 atoms): 5 s on 16 vCPUs (AMD EPYC).", "PBEsol single point, with a search for lower electronic states, in the DFT code (128 atoms): 23 s on one H200.", "PBEsol single point, with a search for lower electronic states, in the DFT code (128 atoms): 144 s on 16 vCPUs (AMD EPYC).", "RPBE stresses of the perfect crystal, for its lattice, in the DFT code (1 atoms): 4 s on 16 vCPUs (AMD EPYC).", "RPBE single point, with a search for lower electronic states, in the DFT code (128 atoms): 16 s on one H200.", "RPBE single point, with a search for lower electronic states, in the DFT code (128 atoms): 100 s on 16 vCPUs (AMD EPYC).", "r²SCAN single point, with a search for lower electronic states, in the DFT code, 3 runs (87 atoms): 863 to 1,384 s each on 8 vCPUs (AMD EPYC, Intel Xeon).", "PBEsol single point, with a search for lower electronic states, in the DFT code, 2 runs (87 atoms): 770 to 1,526 s each on 8 vCPUs (Intel Xeon).", "RPBE single point, with a search for lower electronic states, in the DFT code, 2 runs (87 atoms): 315 to 756 s each on 8 vCPUs (AMD EPYC, Intel Xeon)."]}